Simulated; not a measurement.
{"formula": "Hf2ZrNi3PdAs4", "space_group": "Pm", "property": "plasma frequency and Fermi velocity", "method": {"name": "r²SCAN", "program": "The DFT code and BoltzTraP2 26.3.1", "known_error": "In our tests on 28 metals, its plasma frequencies missed the measured ones by 13% in the median and were mostly too high, most of all in the magnets Fe and FeSn, at 1.7 and 2.6 times the measured."}, "notes": ["BoltzTraP2 interpolated the bands from 819 irreducible k-points. The sums over the Fermi surface are at 300 K, without spin–orbit coupling. The plasma frequency is Drude's, unscreened. All electrons are taken to have one mean free path λ, which isn't calculated. Correlations that make electrons heavier are left out."], "caution": "Some of these results are doubtful; see the notes after them.", "structure": {"cell": {"a": 6.491, "b": 3.833, "c": 7.256, "beta": 91.15}, "sites": [["Hf", "1a", 0, 0, 0], ["Hf", "1b", 0.0599, 0.5, 0.621], ["Zr", "1a", 0.5087, 0, 0.1441], ["Ni", "1a", 0.3792, 0, 0.7612], ["Ni", "1a", 0.9204, 0, 0.3691], ["Ni", "1b", 0.1666, 0.5, 0.2551], ["Pd", "1b", 0.6808, 0.5, 0.8707], ["As", "1a", 0.2935, 0, 0.4437], ["As", "1a", 0.7675, 0, 0.666], ["As", "1b", 0.2879, 0.5, 0.941], ["As", "1b", 0.7939, 0.5, 0.2191]], "relaxed_in": "r²SCAN", "starting_structure": "a calculated one from the Open Quantum Materials Database"}, "values": {"plasma_frequency_eV": 0.98, "rms_fermi_velocity_1e5_m_per_s": 2.17, "resistivity_times_mean_free_path_1e-16_ohm_m2": 118, "lowest_plasma_frequency_eV": 0.7, "highest_plasma_frequency_eV": 1.17, "resistivity_times_mean_free_path_along_best_axis_1e-16_ohm_m2": 78.3, "resistivity_times_mean_free_path_along_worst_axis_1e-16_ohm_m2": 213}, "ground_state": {"method": "r²SCAN", "program": "dft", "energy_above_hull_meV_per_atom": 27, "magnetic_order": "none"}, "notes_on_the_results": {"notes": ["The plasma frequency is 1.17 eV along b, 1.02 at 10° from [10−1] and 0.70 at 16° from [101], with a root mean square of 0.98. On their own k-mesh, these sums have 0.13 states per eV and atom at the Fermi level.", "The resistivity times λ is 78.3 × 10⁻¹⁶ Ω m² along b, 127 at 10° from [10−1] and 213 at 16° from [101], with a harmonic mean of 118.", "In this method it has few carriers, whose number rests on a slight overlap of the bands, so these figures are only rough."]}, "run_times": {"this_property": ["r²SCAN single point with band energies, 5 runs (11 atoms, 240 k-points): from 34 s (bands at 312 k-points) to 53 s (bands at 819 k-points) on 16 vCPUs (AMD EPYC), summing to 3.5 min.", "BoltzTraP2, band interpolation and Boltzmann transport, 3 runs (11 atoms): from 2 s (5 bands, 124 irreducible k-points) to 4 s (5 bands, 819 irreducible k-points) on 4 vCPUs (AMD EPYC), summing to 8 s.", "Together these used 56 vCPU-minutes."]}}